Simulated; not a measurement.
{"material": "amorphous Sn₆₅Al₂₆Mg₉ oxide", "nominal_atomic_percent": {"Al": 9.35, "Mg": 3.24, "O": 64.03, "Sn": 23.38}, "how_its_cells_were_made": "The learned potential PET-MAD-S 1.6 cooled 6 melts of about 100 atoms (starting temperature 3300 to 3800 K) at 72 to 83 K/ps, with its pressure corrected to DFT's, to 45% of their starting temperature, and then to 300 K in a few ps. VASP, in r²SCAN+rVV10 without spin, then relaxed each glass's atoms and volume at 0 K. Springs kept the hot anions from pairing. So fast a quench leaves more disorder than a real glass has, and the composition may really crystallise or unmix.", "cell": "Number 5 of 6. One cell's values scatter about the glass's.", "atoms_in_the_cell": {"Al": 10, "Mg": 3, "O": 66, "Sn": 24}, "structure": {"method": "A learned potential's quench, last relaxed in r²SCAN+rVV10 by our DFT code.", "cubic_cell_side_angstrom": 10.702, "positions_angstrom": {"Al": [[6.99, 6.91, 6.41], [4.93, 9.6, 2.11], [3.77, 1.33, 0.71], [0.88, 7.31, 0.78], [7.25, 1.05, 7.05], [3.34, 5.1, 8.98], [8.79, 7.84, 9.17], [4.52, 0.76, 4.48], [0.87, 4.57, 4.4], [9.05, 10.08, 7.39]], "Mg": [[8.92, 4.85, 5.89], [1.68, 9.81, 2.08], [1.52, 2.08, 9.57]], "O": [[10.57, 3.01, 10.43], [6.67, 7.97, 4.93], [5.49, 1.78, 0.57], [10.38, 8.15, 10.33], [8.43, 4.47, 0.65], [6.21, 3.45, 3.02], [6.36, 0.97, 4.16], [8.84, 1.1, 7.79], [7.33, 4.26, 9.02], [9.71, 6.1, 8.67], [4.08, 2.73, 7.86], [7.97, 1.91, 10.29], [0.11, 5.61, 0.77], [8.05, 9.61, 8.96], [2.43, 6.34, 0.98], [1.85, 10.63, 3.99], [7.62, 10.19, 6.25], [5.37, 9.87, 0.23], [3.71, 0.56, 6.02], [3.4, 6.86, 9.28], [7.93, 7.32, 10.67], [3.6, 4.36, 1.97], [8.98, 9.36, 3.49], [4.32, 9.16, 8.24], [2.31, 2.27, 1.22], [2.11, 8.89, 0.07], [5.29, 7.29, 0.19], [1.38, 2.43, 7.58], [4.04, 8.05, 2.45], [2.39, 4.01, 9.9], [5.04, 6.86, 6.34], [8.82, 4.28, 3.98], [7.25, 7.17, 8.2], [10.59, 10.66, 6.42], [4.62, 3.7, 5.7], [6.64, 9.15, 2.4], [9.87, 8.59, 7.86], [7.04, 5.17, 6.24], [5.06, 5.12, 8.63], [8.93, 6.94, 5.78], [3.2, 0.89, 9.81], [6.0, 0.78, 8.31], [0.21, 0.45, 9.85], [3.55, 10.68, 1.83], [0.55, 8.19, 5.42], [9.46, 3.61, 7.4], [2.61, 4.68, 4.62], [5.83, 4.92, 0.65], [8.64, 6.88, 2.61], [8.36, 2.19, 2.12], [1.5, 7.77, 7.9], [0.43, 8.27, 2.23], [5.02, 5.96, 3.54], [2.69, 5.32, 7.36], [0.19, 5.94, 3.51], [0.3, 0.69, 2.04], [6.9, 2.51, 6.22], [3.61, 2.08, 3.7], [3.09, 8.37, 5.58], [2.05, 10.31, 7.78], [0.27, 5.14, 5.99], [1.06, 2.71, 5.03], [4.89, 9.78, 4.02], [9.18, 1.65, 4.96], [0.67, 3.68, 2.69], [8.42, 10.35, 0.77]], "Sn": [[1.56, 1.8, 3.17], [7.19, 9.8, 4.31], [4.38, 6.19, 1.6], [0.83, 9.39, 9.17], [5.91, 3.89, 7.28], [1.67, 9.89, 5.82], [9.5, 5.05, 2.24], [10.32, 1.99, 6.57], [7.72, 2.55, 4.05], [10.67, 6.86, 6.96], [6.93, 0.18, 10.06], [3.95, 0.63, 8.0], [3.41, 7.39, 7.33], [9.32, 4.18, 9.32], [10.05, 7.7, 3.95], [9.69, 1.29, 0.65], [6.86, 3.16, 1.0], [8.35, 8.53, 1.54], [2.68, 3.52, 6.43], [4.39, 4.02, 3.78], [4.0, 8.61, 10.11], [6.53, 6.02, 9.77], [4.69, 7.74, 4.47], [1.76, 4.33, 1.04]]}}, "density": {"method": "The volume that VASP's r²SCAN+rVV10 gave after the learned potential's quench.", "known_error": "It was 4% from the measured density (root mean square) in 45 oxide glasses and dense films.", "g_per_cm3": 5.75}, "thermal_conductivity": {"method": "Calculated by the harmonic theory of Allen and Feldman, in r²SCAN+rVV10 without spin, by our plane-wave PAW DFT code. That relaxed the cell's atoms again at its volume, to 0.003 eV/Å, and found its force constants by perturbation theory, at 500 eV and Γ. They were interpolated to 4×4×4 wavevectors, with the long-ranged forces of the Born charges. A mode's diffusivity sums its couplings to the others by the heat flux, and we gave that sum's delta function a Gaussian's standard deviation of 1.2 meV, which is four spacings of the lower half of the modes. The modes have Bose–Einstein statistics, and the structure is frozen at every temperature. Anharmonicity, the long free paths of sound waves, any electrons' heat and a film's interfaces are left out.", "known_error": "It usually reads low, and it failed its check on films. For about 55 bulk oxide glasses at room temperature, it gave a median 0.8 of the measured value, and 0.65 to 1.1 for eight in ten. About a quarter of those were measured as diffusivities, which we multiplied by our own heat capacities. For 19 oxide and nitride films the median was 0.8 too, but that range was 0.5 to 1.6, and it predicted the changes between one laboratory's films no better than assuming none. In–Zn and In–Ga–Zn oxides read 0.45 to 0.75, and no oxide of Hf or Zr could be checked. Other temperatures are nearly unchecked, and the cold values can be much lower still, as Si₃N₄'s was at 100 K.", "at_300_k_w_per_m_k": 0.913, "along_x_y_and_z_at_300_k_w_per_m_k": [0.902, 0.892, 0.945], "by_temperature_w_per_m_k": {"100 K": 0.451, "150 K": 0.63, "200 K": 0.758, "250 K": 0.849, "300 K": 0.913, "400 K": 0.993, "500 K": 1.04, "600 K": 1.06}}, "dielectric_response": {"method": "Perturbation theory in r²SCAN+rVV10 by our DFT code, on a shifted 2×2×2 mesh, with the ions' part from the harmonic modes at Γ. One soft mode can dominate that part in a cell.", "known_error": "These weren't themselves checked against measurements. In 356 oxide cells both constants were a median 2% above those of a method in VASP, whose static constant erred by about 25% against measured oxides. That one was 1.6 to 1.8 times too high for five of nine films with much La or Zr, and only 0.4 to 0.6 of the four highest measured constants, those of Nb₂O₅, SrTa₂O₆, LaLuO₃ and a bismuth borate.", "electronic_dielectric_constant": 3.92, "static_dielectric_constant": 12.9, "mean_born_charges_e": {"Al": 2.93, "Mg": 2.17, "O": -2.04, "Sn": 4.11}}, "run_times": ["r²SCAN+rVV10 relaxation, perturbation theory with a field and Allen–Feldman sums in our DFT code (103 atoms): 573 s on 16 vCPUs (AMD EPYC)."]}